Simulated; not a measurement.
{"formula": "FeNb2S4", "space_group": "P-3m1", "property": "orbital make-up of the electronic states", "method": {"name": "r²SCAN+rVV10, with Löwdin's projections of the states", "program": "our DFT code", "known_error": "In our tests on 61 crystals, our DFT code and VASP agreed within 0.05 eV on a centre and 1 point on a share nine times in ten, but another choice of orbitals often changes a share by 10 to 60% of itself, and typically moves a centre by 0.1 eV, or by 0.3 for an early metal's d and 0.7 for a metal's p."}, "notes": ["Our DFT code projects the states on free atoms' orbitals, made orthogonal by Löwdin's method, and our own script averages over energy, so counts and shares are approximate.", "A shell's centre is the mean energy of the middle 80% of its filled states, over all its element's atoms, and its marks are the means around their 10% and 90% points. Its count includes its share of the bonds, so a formally empty shell has one too.", "Energies are from the Fermi level, and states are counted down to −12 eV, or −17 for Nb 4d and S 3p. A shell may have gaps between its marks, so its centre is a mean and needn't be a level. Weight in a distant band can pull a mark far out, and the centre too.", "Densities of states are of both spins, and are converged to about 5%, except beside narrow peaks and in dips. Those at the Fermi level are averaged over about 0.1 eV, so beside a steep edge they take in its tail.", "The rest of the states lies in shells that aren't named, such as most elements' outer s, or in no orbital, as between the atoms. Most metals' empty p shells aren't projected on, so their neighbours' counts and shares take in part of that weight.", "The remaining notes are on the crystal's structure and ground state.", "Without a U, r²SCAN+rVV10 can turn an insulating sulfide or selenide with moments into a metal, as r²SCAN did GaV₄S₈ in our tests, though most such metals had no gap in HSE06 either.", "r²SCAN+rVV10 can give a metal moments that are too large, or that the real one lacks, and can choose the wrong order.", "r²SCAN puts the magnetic metals Cr, Fe and Co too low in energy beside many of their compounds, so this crystal's energy above the hull may be too high."], "caution": "The crystal's structure or ground state is in some doubt; see the notes after the results.", "structure": {"cell": {"a": 3.334, "c": 12.242}, "sites": [["Fe", "1a", 0, 0, 0], ["Nb", "2c", 0, 0, 0.2561], ["S", "2d", "1/3", "2/3", 0.1237], ["S", "2d", "1/3", "2/3", 0.3818]], "relaxed_in": "r²SCAN+rVV10", "starting_structure": "a calculated one from the Alexandria database"}, "values": {"filled_shells": {"Fe 3d": {"electrons_per_atom": 6.6, "centre_eV": -3.02, "lower_mark_eV": -5.8, "upper_mark_eV": -0.5}, "Nb 4d": {"electrons_per_atom": 4.2, "centre_eV": -3.18, "lower_mark_eV": null, "upper_mark_eV": -0.5}, "S 3p": {"electrons_per_atom": 4.5, "centre_eV": -4.23, "lower_mark_eV": -6.8, "upper_mark_eV": -1.8}}, "states_at_the_fermi_level_per_eV_per_atom": 0.32, "mean_states_per_eV_per_atom_in_ranges_from_the_fermi_level": {"−1.5 to 0 eV": 0.56, "−0.3 to 0 eV": 0.43, "0 to 0.3 eV": 0.25, "0 to 1.5 eV": 0.3}, "shares_at_the_fermi_level_percent": {"Nb 4d": 43, "Fe 3d": 38, "S 3p": 15, "the rest": 4}, "states_at_the_fermi_level_per_eV_per_atom_of_its_element": {"Fe 3d": 0.84, "Nb 4d": 0.47, "S 3p": 0.085}}, "ground_state": {"method": "r²SCAN+rVV10", "program": "our DFT code", "energy_above_hull_meV_per_atom": 80, "magnetic_order": "antiferromagnetic"}, "notes_on_the_results": {"notes": ["Part of Nb 4d lies far down, among the s bands, which pull its lower mark down to −9.3 eV, so that isn't given as a value.", "Within 1.5 eV of the Fermi level the density of states, per eV and atom and averaged over about 0.1 eV, is highest (1.00) at −0.65 eV. It stays above half of that from −0.93 to −0.23 eV. Within 1.5 eV of the Fermi level it is lowest (0.088) at +0.70 eV.", "The remaining notes are on the crystal's structure and ground state.", "Learned potentials relaxed some other structures of this formula and put them higher, and DFT didn't calculate them, so one may still be lower."]}, "run_times": {"this_property": ["Our DFT code, r²SCAN+rVV10 single point with density of states (14 atoms, 432 k-points, 1,587-point k-mesh for the density of states, spin-polarised): 40 s on 16 vCPUs (AMD EPYC)."]}}